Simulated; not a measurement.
{"formula": "YGa2Bi", "space_group": "P4/mmm", "property": "orbital make-up of the electronic states", "method": {"name": "r²SCAN, with Löwdin's projections of the states", "program": "our DFT code", "known_error": "In our tests on 61 crystals, our DFT code and VASP agreed within 0.05 eV on a centre and 1 point on a share nine times in ten, but another choice of orbitals often changes a share by 10 to 60% of itself, and typically moves a centre by 0.1 eV, or by 0.3 for an early metal's d and 0.7 for a metal's p."}, "notes": ["Our DFT code projects the states on free atoms' orbitals, made orthogonal by Löwdin's method, and our own script averages over energy, so counts and shares are approximate.", "A shell's centre is the mean energy of the middle 80% of its filled states, over all its element's atoms, and its marks are the means around their 10% and 90% points. Its count includes its share of the bonds, so a formally empty shell has one too.", "Energies are from the Fermi level, and states are counted down to −17 eV. A shell may have gaps between its marks, so its centre is a mean and needn't be a level. Weight in a distant band can pull a mark far out, and the centre too.", "Densities of states are of both spins, and are converged to about 5%, except beside narrow peaks and in dips. Those at the Fermi level are averaged over about 0.1 eV, so beside a steep edge they take in its tail.", "The rest of the states lies in shells that aren't named, such as most elements' outer s, or in no orbital, as between the atoms. Most metals' empty p shells aren't projected on, so their neighbours' counts and shares take in part of that weight.", "The d shell of Y is wide enough to take in part of the neighbours' states, so its weight in the filled states and at the Fermi level can be too high.", "These states are calculated without spin–orbit coupling, which would split Bi 6p."], "values": {"filled_shells": {"Y 4d": {"electrons_per_atom": 2.2, "centre_eV": -2.73, "lower_mark_eV": -7.5, "upper_mark_eV": -0.4}, "Ga 4s": {"electrons_per_atom": 1.4, "centre_eV": -5.57, "lower_mark_eV": -8.1, "upper_mark_eV": -1.2}, "Ga 4p": {"electrons_per_atom": 1.9, "centre_eV": -3.06, "lower_mark_eV": null, "upper_mark_eV": -0.6}, "Bi 6s": {"electrons_per_atom": 1.6, "centre_eV": -11.17, "lower_mark_eV": -12.3, "upper_mark_eV": -5.0}, "Bi 6p": {"electrons_per_atom": 3.1, "centre_eV": -3.37, "lower_mark_eV": -7.1, "upper_mark_eV": -0.9}}, "states_at_the_fermi_level_per_eV_per_atom": 0.27, "mean_states_per_eV_per_atom_in_ranges_from_the_fermi_level": {"−1.5 to 0 eV": 0.46, "−0.3 to 0 eV": 0.4, "0 to 0.3 eV": 0.23, "0 to 1.5 eV": 0.45}, "shares_at_the_fermi_level_percent": {"Ga 4p": 36, "Y 4d": 29, "Bi 6p": 17, "Ga 4s": 11, "Bi 6s": 3, "the rest": 4}, "states_at_the_fermi_level_per_eV_per_atom_of_its_element": {"Y 4d": 0.32, "Ga 4s": 0.06, "Ga 4p": 0.2, "Bi 6s": 0.033, "Bi 6p": 0.18}}, "structure": {"cell": {"a": 4.598, "c": 4.37}, "sites": [["Y", "1a", 0, 0, 0], ["Ga", "2e", 0, 0.5, 0.5], ["Bi", "1c", 0.5, 0.5, 0]], "relaxed_in": "r²SCAN", "starting_structure": "a calculated one from the Alexandria database"}, "ground_state": {"method": "r²SCAN", "program": "our DFT code", "energy_above_hull_meV_per_atom": 166, "magnetic_order": "none"}, "notes_on_the_results": {"notes": ["Part of Ga 4p lies far down, among the s bands, which pull its lower mark down to −9.3 eV, so that isn't given as a value.", "Within 1.5 eV of the Fermi level the density of states, per eV and atom and averaged over about 0.1 eV, is highest (0.73) at +1.45 eV. Within 1.5 eV of the Fermi level it is lowest (0.22) at +0.15 eV."]}, "run_times": {"this_property": ["Our DFT code, r²SCAN single point with density of states (4 atoms, 8×8×8 k-mesh, 2,940-point k-mesh for the density of states): 36 s on 4 vCPUs (Intel Xeon)."]}}